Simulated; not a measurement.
{"formula": "Li4CoAlO6", "space_group": "C2", "property": "refractive index and optical absorption", "method": {"name": "r²SCAN+U by independent particles, moved to HSE06's gap, without excitons, local fields, phonons or spin–orbit coupling", "program": "dft", "known_error": "We have no test on magnets, and in our tests on 54 other crystals with direct gaps over 1.2 eV, it missed the refractive index measured below the gap by 3% on average."}, "notes": ["The onsets share the error of HSE06's gap. In our tests on 44 magnetic insulators of 3d metals, HSE06 missed the measured gap, mostly an edge of absorption, by 0.7 eV on average, and was usually too wide.", "The remaining notes are on the crystal's structure and ground state.", "In our tests on oxides, the gap in r²SCAN with a U missed measured ones by 0.5 eV on average, and was about as often too wide as too narrow.", "r²SCAN+U can choose the wrong magnetic order, or give one to a crystal that really has none."], "caution": "Some of these results are doubtful; see the notes after them.", "structure": {"cell": {"a": 4.87, "b": 8.443, "c": 4.975, "beta": 109.21}, "sites": [["Li", "2a", 0, 0, 0], ["Li", "2a", 0, 0.3223, 0], ["Li", "2a", 0, 0.6434, 0], ["Li", "2b", 0, 0.1593, 0.5], ["Co", "2b", 0, 0.4913, 0.5], ["Al", "2b", 0, 0.8243, 0.5], ["O", "4c", 0.2138, 0.6567, 0.7262], ["O", "4c", 0.2415, 0.479, 0.2805], ["O", "4c", 0.2477, 0.8405, 0.277]], "relaxed_in": "r²SCAN+U (U = 2.3 eV on Co)", "starting_structure": "a calculated one from the Open Quantum Materials Database"}, "values": {"refractive_index_at_long_wavelengths": 2.49, "electronic_permittivity": 6.18, "refractive_index_at_589_nm": 3.07, "refractive_index_at_589_nm_by_polarisation": {"perpendicular to the ab plane": 2.78, "along b": 3.2, "along a": 3.23}, "birefringence_at_long_wavelengths": 0.21, "birefringence_at_589_nm": 0.455, "abbe_number": null, "onset_of_direct_absorption_at_1_per_μm_eV": 2.17, "onset_above_band_gap_eV": 0.04, "onset_of_direct_absorption_at_10_per_μm_eV": 2.35, "direct_absorption_at_589_nm_per_μm": 0, "efficiency_of_an_ideal_solar_cell_0.5_μm_thick_by_direct_absorption_percent": 18.7}, "ground_state": {"method": "r²SCAN+U", "program": "dft", "energy_above_hull_meV_per_atom": 35, "magnetic_order": "antiferromagnetic"}, "notes_on_the_results": {"notes": ["Every transition is moved up by 1.10 eV, which makes the least direct gap 2.16 eV, as in HSE06. The band gap in HSE06 is 2.12 eV, and without phonons nothing is absorbed between the two.", "The transition across r²SCAN+U's least direct gap is weak: its Kane energy 2|p|²/m is 0.04 eV, as a mean over polarisations. No transition at that point up to 3.0 eV higher has a mean Kane energy of 1 eV.", "Some polarisation reaches 1 per μm at 2.16 eV, and at 2.25 eV all of them do, a spread of 0.09 eV. The first polarisation lies at 17° from a and the last perpendicular to the ab plane, 74° apart.", "Up to 9 eV, the mean ε₂, smoothed by 0.1 eV, has peaks of 6.0 at 2.7 eV, 11 at 3.3 eV and 6.6 at 4.3 eV.", "The mean index rises by 0.5042 from 656 to 486 nm, for an Abbe number of 4.1, which doesn't count, since the crystal absorbs at or near those wavelengths.", "Sunlight (AM1.5G) offers 12.0 mA/cm² above the band gap of 2.12 eV, of which a film 500 nm thick on a mirror, with no reflection at its front, absorbs 11.1. With only the radiative loss of a perfect absorber with that gap, a film's efficiency would be 18.7%. That is as uncertain as the absorption near the edge.", "The shift exceeds the gap that it corrects, so the strength of the absorption near the edge is uncertain. Where that absorption is strong, the index is uncertain too, even at long wavelengths. In a magnet one shift for all transitions is crude, and those within an ion's own shell, which colour many such crystals, are missing."]}, "run_times": {"this_property": ["HSE06 single point with band energies (24 atoms, 45 k-points, bands at 11 k-points, spin-polarised): 2.0 min on 16 vCPUs (Intel Xeon).", "r²SCAN+U single point with independent-particle optics (24 atoms, 256 k-points, 130 bands, k·p interpolation between the k-points, spin-polarised): 44 s on 16 vCPUs (AMD EPYC).", "r²SCAN+U single point with independent-particle optics (24 atoms, 256 k-points, 1 k-point for the optics, 39 empty bands, spin-polarised): 59 s on 16 vCPUs (Intel Xeon).", "Together these used 59 vCPU-minutes."]}}